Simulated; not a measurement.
{"property": "core-level binding energies and their shifts (XPS)", "surface": "bare Cu₂O(111)", "species": "HF (hydrogen fluoride), after a reaction on the surface. It is split into F (bonded to the surface's Cu) and H (bonded to the surface's O). Within the adsorbate 1 F–H bond opened.", "structure_from": "r²SCAN+rVV10 in our DFT code relaxed it, after a search with a learned potential. That search was for the whole adsorbate and met this product on the way, so other products may lie lower, and the barrier to it wasn't calculated.", "series": ["Core levels of the products of the adsorption of the hydrides of C, N, O and F on bare Cu₂O(111), changing the element", "Core levels of the products of the adsorption of the hydrogen halides on bare Cu₂O(111), changing the halogen", "Core levels of the products of the adsorption of fluorinating gases on bare Cu₂O(111), changing the gas", "Core levels of the products of the adsorption of HF on bare oxides, changing the oxide"], "slab": "The slab was cut from the bulk crystal, with 4 trilayers, of which the lowest 2 are held. Its back is bare and relaxed. Here its cell has 32 O, 64 Cu, F and H in all, on 1.24 nm², which makes 0.81 of the added species per nm². This is the stoichiometric face, whose singly bonded Cu have sunk sideways, 1.6 Å from their sites, and move easily. A face without them may be more stable, and wasn't tried. The clean face is metastable, as a rearranged form of a slab of 96 atoms lies about 0.1 eV lower in r²SCAN+rVV10.", "definition": "A binding energy is the energy that takes one electron out of that atom's core shell, with the other electrons relaxed and the nuclei held, as in the main line of an X-ray photoelectron spectrum (XPS). It counts from the clean face's vacuum level, with the substrate's own lines held where they are on the clean face, as spectra are aligned in practice. A measured spectrum counts from the sample's Fermi level, and so lies several eV lower, so it's the distances between the lines here, the substrate's included, that compare with one. A shift is this line less the other, so that a positive one is a higher binding energy. Its initial-state part is the change in the depth of the shell's Kohn–Sham level without a hole, and its final-state part is the rest, which is negative where the hole is better screened. Satellites, multiplets and vibrations are left out.", "method": "Plane-wave PAW DFT in VASP 6.6.1, in r²SCAN, HSE06 and PBEsol, all on that one structure, with a cutoff of 450 eV, real-space projectors, Gaussian smearing of 0.05 eV, the Γ point, and the Coulomb kernel cut off across the vacuum. The PAW files are O, Cu, F and H. Each energy is the difference of two self-consistent total energies, with and without the hole (ΔSCF). The hole is spherical and has no spin, and the rest of the core is frozen. The runs have no spin. The electron leaves the slab. Our own classical correction turns the thin slab, with a hole in every cell, into a thick solid with one hole. It treats the hole as a charge in a layered dielectric (after Komsa and Pasquarello, Phys. Rev. Lett. 110, 095505, 2013), whose permittivity is the slab's own answer to a field in r²SCAN. With a hole the bands' fillings are held, with few or no empty bands, so VASP's warnings of too few bands and of their order are expected. The energy is minimised until a step gains under 3 meV, or for at most 16 steps (twice, if those still gain over 30), in PBEsol from the ground state's orbitals, and then in each other functional from the last one's. That aims at the state which grows out of the ground state, though where the hole pulls an empty level down, electrons can drift into it. Charges are Bader's, from critic2, and count the hole's own. They're only a rough guide to a shift, since a hole makes its atom's basin swell, and the border between two atoms of one element moves easily. So a species' gain of Bader electrons overstates what the hole draws from the slab, most of all where its atom is bonded to the surface. A bond here is a distance within about 0.4 Å of the sum of two covalent radii.", "scale": "The calculation gives only differences, so each functional is made to match one measured line of each element, which no shift depends on: F 1s at 694.31 eV in HF gas (as given by Beach, 1985); Cu 2p3/2 at 932.7 eV from the Fermi level in copper (as given by the X-Ray Data Booklet), with HSE06 made to match r²SCAN on Cu(hfac)(vtms) gas instead; O 1s at 539.9 eV in H2O gas (as given by Ozaki et al., 2016). ", "known_errors": "Our lab check was on OH, water and small molecules on oxides, half of them on TiO₂. r²SCAN missed 14 measured shifts between two lines of one element in one sample by 0.30 eV on average, or 11% of their mean size (HSE06 by 0.31 eV and PBEsol by 0.29 eV), and by 1.1 at most, and had the right sign in 14 of the 14 of 0.2 eV or more. It missed 4 distances between lines of unlike elements by 0.34 eV on average, or 0.16% (HSE06 by 0.26 eV and PBEsol by 0.53 eV), and by 0.5 at most. That met our own marks. It had no case like this one, with such a species on this sort of substrate, so these values' errors may be larger. A transition metal's own line in a compound is less sure: r²SCAN missed 6 measured shifts of Ti, Cr, Fe and Co between gases by 0.45 eV on average, or 18% (HSE06 by 0.30 eV). The scale of Cu is set in a metallic crystal, and carries over to other materials less well. On such scales r²SCAN's binding energies of gases were off from measurements by -0.1 to +0.1 eV for Sn, -1.2 to -0.3 eV for Ti, -1.1 to -0.3 eV for Cr, +0.3 to +0.4 eV for Fe and +0.2 to +0.9 eV for Co (at most 0.3%), and no other element was tested. A distance between such a line and another element's has that error too, and shifts between like compounds should be surer. On the molecules by which we chose the PAW files, r²SCAN's shifts differed on average from those of all-electron PySCF, whose whole core relaxes, by 0.03 eV for F (3%; 8 molecules; 0.01 eV in the final-state part alone), 0.09 eV for Cu (16%; 3 molecules; 0.10 eV in the final-state part alone) and 0.03 eV for O (2%; 8 molecules; 0.05 eV in the final-state part alone). In tests on a few insulators and semiconductors, a line moved by 0.03 eV on average and 0.16 at most with the holes twice as far apart, at the same coverage (21 holes, in PBEsol); by 0.03 eV on average and 0.10 at most with a thicker slab (9 holes, in PBEsol); by 0.01 eV on average and 0.08 at most with a finer k-mesh (15 holes, in PBEsol); by 0.03 eV on average and 0.13 at most with a cutoff of 600 eV and exact projectors (9 holes, in r²SCAN). Between our thin slabs of one compound, the distance of the substrate's own lines from each other varies by up to about 0.4 eV (0.7 in SrTiO₃). No shift of a surface species from a free molecule was checked against measurements, and such a one also has the error of the face's vacuum level. The lines are for this coverage, and include the field of the species in the other cells. In three PBEsol tests outside metals, a quarter of the coverage moved a line by 0.14 to 0.37 eV, or 14 to 27% of the species' change to the vacuum level. A line also depends on its structure: bonds 0.02 Å shorter moved one molecule's Hf 4f by 0.22 eV.", "substrate": {"about": "Its own lines are of a hole on one atom near the clean slab's middle, which is only 4 Å under its outermost atoms, moved by their initial-state shifts to the mean of that element's atoms there.", "binding_energy_eV": {"Cu 2p3/2": {"r²SCAN": 937.39, "HSE06": 937.46, "PBEsol": 937.4}, "O 1s": {"r²SCAN": 535.73, "HSE06": 535.67, "PBEsol": 536.01}}, "standard_deviation_of_those_atoms'_levels_in_r²SCAN_eV": {"Cu": 0.1, "O": 0.0}, "electronic_permittivity_in_the_slab's_middle_in_r²SCAN": 9.6, "change_of_the_vacuum_level_from_the_clean_face's_in_r²SCAN_eV": 0.04}, "lines": [{"line": "F 1s", "atom": "F1", "which_is": "F, bonded to Cu of the surface", "atoms_like_it_with_itself": 1, "bond_lengths_ang": {"surface Cu": [1.79]}, "height_over_the_clean_face's_outermost_heavy_atom_ang": 0.9, "binding_energy_eV": {"r²SCAN": 688.0, "HSE06": 687.84, "PBEsol": 688.13}, "shifts": [{"from": "free HF's F bonded to H", "eV": {"r²SCAN": -6.31, "HSE06": -6.47, "PBEsol": -6.18}, "initial-state_part_in_r²SCAN_eV": -1.77, "final-state_part_in_r²SCAN_eV": -4.54}], "in_r²SCAN": {"bader_charge_without_and_with_the_hole_e": [-0.72, -0.01], "species'_gain_of_bader_electrons_with_the_hole": 0.29, "correction_for_the_hole's_images_already_included_eV": 2.36}}, {"line": "Cu 2p3/2", "atom": "Cu2", "which_is": "surface Cu bonded to O, and to F of the species", "atoms_like_it_with_itself": 1, "bond_lengths_ang": {"O": [1.84], "species F": [1.79]}, "height_over_the_clean_face's_outermost_heavy_atom_ang": -0.7, "binding_energy_eV": {"r²SCAN": 937.36, "HSE06": 937.39, "PBEsol": 937.37}, "shifts": [{"from": "the substrate's own line", "eV": {"r²SCAN": -0.04, "HSE06": -0.07, "PBEsol": -0.02}, "initial-state_part_in_r²SCAN_eV": -0.23, "final-state_part_in_r²SCAN_eV": 0.19}], "in_r²SCAN": {"bader_charge_without_and_with_the_hole_e": [0.59, 1.15], "correction_for_the_hole's_images_already_included_eV": 2.1}}, {"line": "O 1s", "atom": "O3", "which_is": "surface O bonded to H and 3 Cu", "atoms_like_it_with_itself": 1, "bond_lengths_ang": {"H": [0.97], "Cu": [1.85, 1.92, 1.93]}, "height_over_the_clean_face's_outermost_heavy_atom_ang": -0.1, "binding_energy_eV": {"r²SCAN": 537.92, "HSE06": 537.9, "PBEsol": 538.04}, "shifts": [{"from": "the substrate's own line", "eV": {"r²SCAN": 2.19, "HSE06": 2.23, "PBEsol": 2.03}, "initial-state_part_in_r²SCAN_eV": 1.0, "final-state_part_in_r²SCAN_eV": 1.19}], "in_r²SCAN": {"bader_charge_without_and_with_the_hole_e": [-1.22, -0.83], "correction_for_the_hole's_images_already_included_eV": 2.17}}], "agreement_of_the_functionals": {"shifts_whose_sign_they_agree_on": 2, "shifts_whose_sign_they_disagree_on": 0, "other_shifts_within_0.1_eV_of_zero_in_one_or_more": 1, "their_mean_span": "0.18 eV, or 6% of the shifts' mean size"}, "clean_face's_top_atoms'_binding_energies_in_r²SCAN_eV": ["O bonded to 3 Cu, 0.0 Å deep: 535.11", "Cu bonded to 2 O, 0.7 Å deep: 937.66", "O bonded to 4 Cu, 1.1 Å deep: 536.13", "Cu bonded to O, 1.2 Å deep: 937.54", "O bonded to 4 Cu, 2.5 Å deep: 535.58"], "structure": {"about": "In Å, with z along the outward normal. The atoms with lines are numbered, and the rest of the species and the slab's nearest atoms follow.", "cell_ang": [[11.965, 0.0, 0.0], [-5.982, 10.362, 0.0], [0.0, 0.0, 20.0]], "atoms": ["F1 0.00 0.00 0.00", "Cu2 0.67 0.39 -1.62", "O3 -2.24 -1.01 -1.08", "H -1.96 -0.90 -0.16", "O 1.21 0.60 -3.36", "Cu -3.60 -2.15 -1.59", "Cu -1.99 0.73 -1.86", "Cu -0.68 -1.82 -1.87", "Cu -0.34 -0.18 -4.04", "Cu -0.23 3.09 -1.66", "Cu 2.77 2.68 -1.53", "Cu 1.24 2.32 -4.05", "Cu 2.68 -0.28 -4.05", "Cu 2.49 -2.28 -1.53", "Cu -5.37 -0.47 -2.03", "Cu -3.33 -0.08 -4.09", "O 0.82 -2.90 -2.02", "O 1.35 3.57 -0.92", "Cu -1.86 -2.67 -4.08", "O -1.97 2.58 -2.02", "Cu -7.77 -0.07 -1.54"]}, "run_times": ["the ground state of a slab in VASP, in PBEsol and then r²SCAN and then HSE06, with its answer to a field (98 atoms): 1,680 s on 16 vCPUs (AMD EPYC).", "a core hole of a slab in VASP, in PBEsol and then r²SCAN and then HSE06, 3 runs (98 atoms): 1,299 to 1,685 s each on 16 vCPUs (AMD EPYC, Intel Xeon)."]}